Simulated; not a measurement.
{"formula": "K6Si2O7", "space_group": "P2_1/c", "property": "self-trapping of a carrier as a small polaron", "of": {"carrier": "electron"}, "method": {"name": "r²SCAN supercell at one k-point, searched from several distortions in PBEsol, with the carrier's self-interaction avoided by taking its energy from an orbital of the distorted, neutral cell and its forces from a run with a twentieth of it", "program": "VASP 6.6.1, with our DFT code for the permittivities", "known_error": "In 34 cases in oxides and halides, of which only three were free holes, it agreed with measurement on whether a carrier traps itself."}, "notes": ["A starting distortion around a single atom was calculated for K, and for no other element.", "Only a few of the crystal's bonds and sites were distorted, so a trap elsewhere isn't ruled out.", "The remaining notes are on the crystal's structure and ground state.", "The gap in r²SCAN is typically 20 to 30% too narrow, by our tests."], "structure": {"cell": {"a": 6.436, "b": 8.87, "c": 10.855, "beta": 124.88}, "sites": [["K", "4e", 0.1028, 0.2179, 0.2224], ["K", "4e", 0.2931, 0.5262, 0.0454], ["K", "4e", 0.4708, 0.149, 0.0857], ["Si", "4e", 0.174, 0.636, 0.6263], ["O", "2a", 0, 0, 0], ["O", "4e", 0.0054, 0.2147, 0.4346], ["O", "4e", 0.2391, 0.5818, 0.7878], ["O", "4e", 0.4279, 0.6589, 0.6287]], "relaxed_in": "r²SCAN", "starting_structure": "a measured one from the Crystallography Open Database"}, "values": {"trapping_energy_eV": 0.0}, "ground_state": {"method": "r²SCAN", "program": "our DFT code", "energy_above_hull_meV_per_atom": 0, "magnetic_order": "none"}, "notes_on_the_results": {"notes": ["The supercell has 60 atoms, and its images lie 10.9 Å apart. In that cell, at one mean-value k-point, away from Γ, VASP relaxed four starting distortions with PBEsol, in which none bound the electron, and then the likeliest of them with r²SCAN. In r²SCAN, at that k-point, the undistorted cell's lowest empty orbital is 77% on K and 20% on O, counting only what lies within spheres about the atoms, which would miss much of it if it is s-like.", "No self-trapped electron was found. From the likeliest starting structure it spread too far to count as localised in both functionals, even when the forces that it exerts on the atoms were artificially increased. So the trapping energy is given as 0. A large polaron, wider than the cell, isn't ruled out."]}, "run_times": {"this_property": ["Our DFT code, r²SCAN single point (30 atoms, 24 k-points): 13 s on 4 vCPUs (AMD EPYC).", "Our DFT code, r²SCAN DFPT Γ-point phonons, permittivity and Born charges with their ground state (30 atoms, 24 k-points, further k-points of its own for the field's response): 84 s on 16 vCPUs (AMD EPYC).", "pydefect, finite-size charge corrections: 2 s on 4 vCPUs (Intel Xeon)."]}}